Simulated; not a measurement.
{"what": "Decomposition of CoCl2 in the gas", "formula": "CoCl2", "about": "The first step by which one uncharged molecule falls into two, in the gas, which competes with atomic layer deposition. Routes of several steps, chains of radicals, reactions between molecules and those on surfaces weren't searched, and any of them can be far faster. The molecule is a precursor, a co-reactant or a possible by-product of a cycle that deposits a conductor, and may never have been made. Formulas show which atoms are joined, and no multiple bonds.", "method": {"program": "The DFT code, in Gaussian basis sets, with all electrons and scalar relativity (X2C), but for the values that are marked as in plane waves.", "search": "The learned potential OrbMol-v2 searched each species' shapes, conformers and spins. It also ranked the breaking of every bond outside a ring, and the usual eliminations, in which an atom or group moves through a ring of up to six to another that then leaves. It sought the saddles of up to six with low products. DFT followed the loss of each ligand from a metal, and what the potential found likeliest of the rest. Retro-ene steps, those that break two bonds of a ring, and most within one alkyl group weren't searched.", "structures": "The lowest few forms of each low spin, and the saddles, were relaxed in PBE0-D3(BJ), which also gave the harmonic vibrations. That used x2c-TZVPPall on C and H, and the energies' basis on other atoms.", "energies": "Single points on those structures, each with a search for lower electronic states, in x2c-TZVPPall (quadruple zeta from K on) with added diffuse functions, and with no counterpoise correction. Open shells are unrestricted, and so is a singlet where that lowers it. Each species has the spin that is lowest in ωB97M-V, which is the main method, and a saddle has the molecule's. ωB97M(2) is a double hybrid, which can fail badly for a partly filled d shell.", "CCSD(T)": "On restricted Hartree–Fock orbitals, in x2c-TZVPPall, plus MP2's change on going to x2c-QZVPPall with added diffuse functions. Hf to Hg instead have cc-pwCVTZ-PP and cc-pwCVQZ-PP, with core potentials. The valence is correlated, with any shells just under it. It isn't extrapolated to a complete basis.", "plane_waves": "Four functionals that are used on metals' surfaces are shown for comparison, and enter no rate. They are PAW single points on the same structures and spins, with 10 Å or more between periodic images, and cutoffs centred on 510 or 570 eV. RPBE has no dispersion, and optB88-vdW is close kin to rev-vdW-DF2, so their agreement shows little.", "thermal_terms": "An ideal gas of rigid rotors with unscaled harmonic vibrations, in one conformer. The entropy of modes under about 100 cm⁻¹ is damped by Grimme's formula. All the methods share these terms, and the spin–orbit shift.", "charges_and_bond_orders": "Intrinsic charges come from the DFT code's own form of intrinsic atomic orbitals, and bond orders are Wiberg–Mayer indices in similar orbitals.", "rates": "A channel with a saddle has transition-state theory's rate, with no tunnelling. One without is a rough ceiling, as no path was calculated: the equilibrium constant, times the rate at which its products would rejoin at every collision of hard spheres 5 Å across. That ceiling and kT/h cap every channel. A barrier to rejoining, a change of spin or the need to line up can make the real rate lower by powers of ten. Each is then slowed to 100 Pa of N2 by Lindemann and Hinshelwood's formula, with strong collisions and harmonic states. They're forward rates alone, and an error of 10 kJ/mol changes one 8-fold at 300 °C. The shared entropies' error can be tenfold too, and isn't in the spread."}, "check_against_measurements": "On 30 measured transition metals' bond enthalpies (nearly all to F, Cl or methyl, and none of them to Zr or Hf), ωB97M-V is off by a mean of 18 kJ/mol (4.8%), and passes the marks that were set beforehand. On 19 measured enthalpies of splitting dimers (halides of Li, Na, K, Al, Ga, In, Sn and Fe, and Al2Me6), ωB97M-V is off by a mean of 5 kJ/mol (3.1%), and passes the marks that were set beforehand. Its cases on iron's chlorides hadn't all given a value. Against 5 measured rates of silanes' and aluminium alkyls' eliminations at high pressure, the rates were off by a mean factor of 18.1 in ωB97M-V, 19.8 in PBE0-D3(BJ) and 86.0 in r²SCAN-D4. As free-energy barriers, in ωB97M-V, 8 differences between them of over 0.2 eV (0.68 on average) were 29% off, and 100% had the right sign. So ωB97M-V missed our pass mark (tenfold, with differences under 50% off and 85% right in sign). No transition metal's rate was checked, nor the slowing at low pressure.", "searched": {"starts_of_the_molecule": 14, "channels_ranked_by_the_learned_potential": 2, "saddles_sought": 1, "saddles_that_it_found": 1}, "doubts": ["The splitting of Co2Cl4 isn't counted as decomposition. In ωB97M-V, under 0.1% of the formula units in 10 Pa are single CoCl2 at 100 °C, and 99.2% at 400 °C. The total lacks their reactions with each other, and the oligomers' own channels.", "Some of these results are doubtful; see the notes after them."], "channels": [{"reaction": "CoCl2 → CoCl + Cl", "how": "a ligand leaves the metal", "products_less_the_molecule": {"enthalpy_at_298_K_kJ_per_mol": {"ωB97M-V": 410.1, "PBE0-D3(BJ)": 417.9, "r²SCAN-D4": 425.8, "ωB97M(2)": 404.0, "CCSD(T)": 427.7}, "agreement": "They agree on its sign, and span 24 kJ/mol, or 6% of ωB97M-V's.", "the_same_in_plane_waves": {"rev-vdW-DF2": 403.6, "r²SCAN+rVV10": 426.4, "optB88-vdW": 397.0, "RPBE": 385.4}, "spin–orbit_shift_within_those_kJ_per_mol (only degenerate radicals' and atoms' first-order lowering)": -6.2, "PBE0-D3(BJ)_entropy_at_298_K_and_1_bar_J_per_mol_K": 122}, "ceiling_on_the_forward_rate_at_300_°C": {"log10_per_s_in_100_Pa_of_N2": {"ωB97M-V": -25.9, "PBE0-D3(BJ)": -26.6, "r²SCAN-D4": -27.3, "ωB97M(2)": -25.4, "CCSD(T)": -27.5}, "in_ωB97M-V": {"at_high_pressure": {"log10_per_s": -21.0, "Arrhenius_energy_kJ_per_mol": 411, "log10_of_the_prefactor_per_s": 16.4}, "log10_of_the_share_of_10_Pa_of_this_reactant_that_this_step_alone_would_split_at_equilibrium": -13.4}}}], "oligomers": {"Co2Cl4 → 2 CoCl2": {"enthalpy_at_298_K_kJ_per_mol": {"ωB97M-V": 121.9, "PBE0-D3(BJ)": 126.4, "r²SCAN-D4": 126.3, "ωB97M(2)": 124.8}, "the_same_in_plane_waves": {"rev-vdW-DF2": 111.1, "r²SCAN+rVV10": 130.1, "optB88-vdW": 112.7, "RPBE": 81.5}, "spin–orbit_shift_within_those_kJ_per_mol (only degenerate radicals' and atoms' first-order lowering)": -12.3}, "log10_of_the_share_of_formula_units_that_are_single_in_10_Pa": {"100 °C": {"ωB97M-V": -3.1, "PBE0-D3(BJ)": -3.4, "r²SCAN-D4": -3.4, "ωB97M(2)": -3.3}, "200 °C": {"ωB97M-V": -1.2, "PBE0-D3(BJ)": -1.5, "r²SCAN-D4": -1.4, "ωB97M(2)": -1.4}, "300 °C": {"ωB97M-V": -0.1, "PBE0-D3(BJ)": -0.3, "r²SCAN-D4": -0.3, "ωB97M(2)": -0.2}, "400 °C": {"ωB97M-V": 0.0, "PBE0-D3(BJ)": 0.0, "r²SCAN-D4": 0.0, "ωB97M(2)": 0.0}}}, "these_channels_together": {"conditions": "10 Pa of the vapour in 100 Pa of N2. In ωB97M-V at 300 °C the fastest is CoCl2 → CoCl + Cl, which has only a ceiling. Each channel is weighted by the share of the formula units that are in its reactant.", "fastest_of_them_at_300_°C": "the same in every method", "log10_of_the_ceiling_on_the_forward_rate_per_s": {"100 °C": {"ωB97M-V": -48.6, "PBE0-D3(BJ)": -49.9, "r²SCAN-D4": -51.0, "ωB97M(2)": -47.9, "CCSD(T)": -51.0}, "200 °C": {"ωB97M-V": -34.8, "PBE0-D3(BJ)": -35.9, "r²SCAN-D4": -36.7, "ωB97M(2)": -34.3, "CCSD(T)": -36.7}, "300 °C": {"ωB97M-V": -26.0, "PBE0-D3(BJ)": -26.8, "r²SCAN-D4": -27.6, "ωB97M(2)": -25.6, "CCSD(T)": -27.6}, "400 °C": {"ωB97M-V": -20.5, "PBE0-D3(BJ)": -21.1, "r²SCAN-D4": -21.7, "ωB97M(2)": -20.1, "CCSD(T)": -21.9}}, "spread_across_methods_in_powers_of_ten": {"100 °C": 3.1, "200 °C": 2.4, "300 °C": 2.0, "400 °C": 1.8}, "°C_at_which_the_ceiling_on_the_forward_rate_reaches_0.01_per_s": {"ωB97M-V": "over 800", "PBE0-D3(BJ)": "over 800", "r²SCAN-D4": "over 800", "ωB97M(2)": "over 800", "CCSD(T)": "over 800"}, "°C_at_which_CoCl2 → CoCl + Cl_alone_would_split_1%_of_10_Pa_of_its_reactant_at_equilibrium": {"ωB97M-V": "over 800", "PBE0-D3(BJ)": "over 800", "r²SCAN-D4": "over 800", "ωB97M(2)": "over 800", "CCSD(T)": "over 800"}}, "species": [{"species": "CoCl2", "spin_in_ωB97M-V": "quartet", "spins_relaxed_in_DFT": ["doublet", "quartet"], "in_PBE0-D3(BJ)": {"ligands": [{"ligand": "Cl", "count": 2, "distances_Å": {"Co–Cl": [2.078]}, "summed_bond_order": 0.7, "intrinsic_charge_e": -0.57}], "centre's_charge_e": {"intrinsic": 1.14, "Bader": 1.13}, "dipole_moment_D": 0.0, "highest_filled_level_eV": -8.91, "orbital_gap_eV": 5.1, "zero_point_energy_kJ_per_mol": 6.2, "entropy_at_298_K_J_per_mol_K": 286, "atoms_Å": "Co 0.000 0.000 0.000; Cl 0.415 1.770 1.008; Cl -0.415 -1.770 -1.008"}}, {"species": "Co2Cl4", "spin_in_ωB97M-V": "broken-symmetry singlet", "spins_relaxed_in_DFT": ["singlet", "triplet", "septet"], "other_low_spins'_electronic_energies_over_it_kJ_per_mol": {"septet": {"ωB97M-V": 1.9, "PBE0-D3(BJ)": 3.3, "r²SCAN-D4": 4.8, "ωB97M(2)": 3.4}}, "in_PBE0-D3(BJ)": {"ligands": [{"ligand": "Cl", "count": 2, "distances_Å": {"Co–Cl": [2.101]}, "summed_bond_order": 0.69, "intrinsic_charge_e": -0.59}, {"ligand": "Cl, bridging", "count": 2, "distances_Å": {"Co–Cl": [2.275, 2.277]}, "summed_bond_order": 0.71, "intrinsic_charge_e": -0.57}], "distances_from_the_first_centre_to_the_others_Å": [3.103], "first_centre's_charge_e": {"intrinsic": 1.17, "Bader": 1.17}, "atoms_Å": "Co 0.000 0.000 0.000; Cl -0.319 0.457 2.026; Cl -1.377 -0.077 -1.809; Co 0.468 -0.707 -2.985; Cl 0.783 -1.187 -5.006; Cl 1.845 -0.627 -1.177"}}, {"species": "CoCl", "spin_in_ωB97M-V": "triplet", "spins_relaxed_in_DFT": ["singlet", "triplet", "quintet"], "other_low_spins'_electronic_energies_over_it_kJ_per_mol": {"quintet": {"ωB97M-V": 61.6, "PBE0-D3(BJ)": 35.1, "r²SCAN-D4": 47.2, "ωB97M(2)": 61.1}, "broken-symmetry singlet": {"ωB97M-V": 78.0, "PBE0-D3(BJ)": 75.9, "r²SCAN-D4": 90.9, "ωB97M(2)": 71.0}}, "in_PBE0-D3(BJ)": {"ligands": [{"ligand": "Cl", "count": 1, "distances_Å": {"Co–Cl": [2.074]}, "summed_bond_order": 0.76, "intrinsic_charge_e": -0.57}], "centre's_charge_e": {"intrinsic": 0.57, "Bader": 0.59}, "atoms_Å": "Co 0.000 0.000 0.000; Cl 0.748 1.688 0.945"}}, {"species": "Cl", "spin_in_ωB97M-V": "doublet"}], "relaxed_again_in_plane_waves": {"method": "From the same search, relaxed in rev-vdW-DF2 with the spin held, and with vibrations by finite differences. Its entropy is harmonic, at 1 bar, with softer modes raised to 50 cm⁻¹.", "species": [{"species": "CoCl2", "in_rev-vdW-DF2": {"spin": "quartet", "entropy_at_298_K_J_per_mol_K": 294, "wavenumbers_cm⁻¹_(imaginary_as_negative)": "72 72 356 507"}}, {"species": "Co2Cl4", "in_rev-vdW-DF2": {"spin": "septet", "entropy_at_298_K_J_per_mol_K": 447, "wavenumbers_cm⁻¹_(imaginary_as_negative)": "41 62 63 97 111 193 200 212 323 330 429 457"}, "other_low_spins'_electronic_energies_over_it_kJ_per_mol": {"singlet": {"rev-vdW-DF2": 15.3, "r²SCAN+rVV10": -14.9, "optB88-vdW": 10.2, "RPBE": 9.0}}}]}, "notes_on_the_results": {"doubts": ["CCSD(T)'s energy to split Co2Cl4 isn't given, as its restricted orbitals can't hold opposed spins.", "In ωB97M-V, Co2Cl4 is a mixture of spins (⟨S²⟩ is 3.01, against 0.00 for a pure singlet), and its energy isn't corrected for that.", "CCSD(T) is unsure for Co2Cl4, whose T1 diagnostic is 0.050.", "The DFT code warned of Co2Cl4 in CCSD(T) (failed full ci check, reference not lowest), so that method's value is less sure.", "In ωB97M-V the septet of Co2Cl4 is only 2 kJ/mol higher, which is too little to be sure of its spin.", "CCSD(T) is unsure for CoCl, whose T1 diagnostic is 0.065."]}, "run_times": ["search over shapes, conformers and spins, with the learned potential OrbMol-v2, 3 runs (2 to 6 atoms): 8 to 39 s each on 4 vCPUs (AMD EPYC).", "rev-vdW-DF2 relaxations and vibrations in plane waves, in the DFT code, 2 runs (3 to 6 atoms): 2,159 to 10,647 s each on 8 vCPUs (AMD EPYC).", "single points in four functionals in plane waves, in the DFT code, 8 runs (1 to 6 atoms): 113 to 1,669 s each on 8 vCPUs (AMD EPYC, Intel Xeon).", "PBE0-D3(BJ) relaxations and vibrations, in the DFT code, 3 runs (1 to 3 atoms): 5 to 628 s each on 4 vCPUs (AMD EPYC).", "single points in four functionals, with PBE0's charges and bond orders, in the DFT code, 7 runs (1 to 6 atoms): 4 to 1,817 s each on 4 vCPUs (AMD EPYC).", "survey of the ways to fall apart, with the learned potential OrbMol-v2 (3 atoms): 13 s on 4 vCPUs (AMD EPYC).", "CCSD(T) in a triple-zeta basis, and MP2 in a quadruple-zeta one, in the DFT code, 3 runs (1 to 3 atoms): 3 to 106 s each on 4 vCPUs (AMD EPYC).", "PBE0-D3(BJ) relaxations and vibrations, in the DFT code (6 atoms): 2,873 s on 16 vCPUs (AMD EPYC).", "CCSD(T) in a triple-zeta basis, and MP2 in a quadruple-zeta one, in the DFT code, 2 runs (6 atoms): 1,012 to 2,553 s each on 16 vCPUs (AMD EPYC, Intel Xeon).", "single points in four functionals in plane waves, in the DFT code, in which at least one calculation stopped for want of memory (6 atoms): 420 s on 8 vCPUs (AMD EPYC).", "single points in four functionals in plane waves, in the DFT code (6 atoms): 512 s on 16 vCPUs (AMD EPYC).", "search for a saddle point, with the learned potential OrbMol-v2 (3 atoms): 35 s on 4 vCPUs (AMD EPYC)."]}